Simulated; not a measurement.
{"series": "Ru(CH3C(O)CC(CH3)O)* → Ru* + CH3C(O)CC(CH3)O*, on the clean faces of conductors", "what_changes": "the face", "about": "These values are gathered from the members' own records, and the series may have further members that aren't given here. A pair of members is compared in the methods that have both. The methods disagree on it if two put it in opposite orders, each by more than any stated margin, and it's otherwise too close to tell if one is within that margin. Signs are counted likewise. A percentage is null where the mean size is within the margin. Agreement between methods doesn't show that they're right.", "quantities": [{"quantity": "the reaction's energy, in eV", "methods_and_checks": ["Plane-wave PAW DFT. rev-vdW-DF2 made the structures and vibrations, from starts that learned potentials proposed, and r²SCAN+rVV10, optB88-vdW and RPBE are single points on those structures. optB88-vdW is close kin to rev-vdW-DF2, so their agreement shows little, and RPBE has no dispersion, so it binds large fragments too weakly. A star marks what is adsorbed. Each fragment is alone in its cell on a clean face, where a film that grows is crowded and rough. Energies are electronic, with no zero-point energy unless they say so. Against 9 binding energies of H, O and small molecules on Ru, Rh and Ir, derived from measurements, the mean absolute error was 0.33 eV (29% of the mean size) in rev-vdW-DF2, 0.49 (43%) in r²SCAN+rVV10, 0.33 (29%) in optB88-vdW and 0.29 (25%) in RPBE. In rev-vdW-DF2, all of them were too strong. RPBE's error is mostly that of NH₃ and two alkanes, which it binds too weakly or not at all. In rev-vdW-DF2, 7 differences between them of over 0.2 eV (0.61 on average) were 25% off, and 100% had the right sign. So rev-vdW-DF2 missed our pass mark (0.2 eV and 25%, with differences under 50% off and 85% right in sign). Trends between faces are barely tested. No measured case had a halogen, a precursor or a large ligand, or was on Mo or a compound. In all 26 whole reactions that were checked against tabulated enthalpies (of metal halides, carbonyls and RuO₄), all four methods put the way from the gaseous precursor to the film too far uphill, by a mean 1.6 to 1.9 eV a molecule (47% to 57% of the mean size). Their spread doesn't show this error, and how it's shared among the steps is unknown."], "members": [{"member": "CsCl-type RuSi(110)", "rev-vdW-DF2": 0.54, "r²SCAN+rVV10": 0.51, "optB88-vdW": 0.28, "RPBE": 0.32}, {"member": "RuAl(100)", "rev-vdW-DF2": -0.36, "r²SCAN+rVV10": -0.3, "optB88-vdW": -0.44, "RPBE": -0.72}], "agreement": {"margin": 0.05, "all methods but RPBE": {"on_each_member's_sign": {"agree": 2, "disagree": 0}, "on_each_pair's_order": {"agree": 1, "disagree": 0}}, "all methods": {"on_each_member's_sign": {"agree": 2, "disagree": 0}, "on_each_pair's_order": {"agree": 1, "disagree": 0}}, "r²SCAN+rVV10 against rev-vdW-DF2": {"on_each_member's_sign": {"agree": 2, "disagree": 0}, "on_each_pair's_order": {"agree": 1, "disagree": 0}, "mean_difference": 0.015, "mean_absolute_difference_as_percent_of_the_mean_size": 10.0, "mean_absolute_difference_in_changes_between_members_as_percent_of_their_mean_size": 10.0}, "optB88-vdW against rev-vdW-DF2": {"on_each_member's_sign": {"agree": 2, "disagree": 0}, "on_each_pair's_order": {"agree": 1, "disagree": 0}, "mean_difference": -0.17, "mean_absolute_difference_as_percent_of_the_mean_size": 37.8, "mean_absolute_difference_in_changes_between_members_as_percent_of_their_mean_size": 20.0}, "RPBE against rev-vdW-DF2": {"on_each_member's_sign": {"agree": 2, "disagree": 0}, "on_each_pair's_order": {"agree": 1, "disagree": 0}, "mean_difference": -0.29, "mean_absolute_difference_as_percent_of_the_mean_size": 64.4, "mean_absolute_difference_in_changes_between_members_as_percent_of_their_mean_size": 15.6}}}, {"quantity": "the barrier, as the rise from the reactants to the highest of them, the top and the products, in eV", "methods_and_checks": ["Plane-wave PAW DFT. rev-vdW-DF2 made the structures and vibrations, from starts that learned potentials proposed, and r²SCAN+rVV10, optB88-vdW and RPBE are single points on those structures. optB88-vdW is close kin to rev-vdW-DF2, so their agreement shows little, and RPBE has no dispersion, so it binds large fragments too weakly. A star marks what is adsorbed. Each fragment is alone in its cell on a clean face, where a film that grows is crowded and rough. Energies are electronic, with no zero-point energy unless they say so. Against 15 barriers of small molecules on Ru, Rh, Ir and NiAl, derived from measurements (three are those of functionals that match molecular beams, one of them RPBE), the mean absolute error was 0.41 eV (46% of the mean size) in rev-vdW-DF2, 0.50 (55%) in r²SCAN+rVV10, 0.35 (39%) in optB88-vdW and 0.16 (18%) in RPBE. On average rev-vdW-DF2 put the 7 from the gas 0.56 eV (77%) too low, the 5 splittings on the surface 0.29 eV (31%) too low and the 3 recombinations 0.28 eV (22%) too high. In rev-vdW-DF2, 29 differences between them of over 0.2 eV (0.87 on average) were 58% off, and 86% had the right sign. So rev-vdW-DF2 missed our pass mark (0.2 eV and 25%, with differences under 50% off and 85% right in sign). RPBE met it. Trends between faces are barely tested. No measured case had a halogen, a precursor or a large ligand, or was on Mo or a silicide. In all 26 whole reactions that were checked against tabulated enthalpies (of metal halides, carbonyls and RuO₄), all four methods put the way from the gaseous precursor to the film too far uphill, by a mean 1.6 to 1.9 eV a molecule (47% to 57% of the mean size). Their spread doesn't show this error, and how it's shared among the steps is unknown."], "members": [{"member": "CsCl-type RuSi(110)", "note": "On a rigid slab the saddle has no imaginary mode, so its lowest one is left out of the rates.", "r²SCAN+rVV10": 0.7, "optB88-vdW": 0.36, "RPBE": 0.63}, {"member": "RuAl(100)", "rev-vdW-DF2": 0.76, "r²SCAN+rVV10": 0.85, "optB88-vdW": 0.72, "RPBE": 0.64}]}]}